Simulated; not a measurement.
{"formula": "YbYS3", "space_group": "Cmcm", "property": "refractive index and optical absorption", "method": {"name": "r²SCAN by independent particles, moved to HSE06's gap, without excitons, local fields, phonons or spin–orbit coupling", "program": "dft", "known_error": "We have no test on compounds of ytterbium, and in our tests on 54 other crystals with direct gaps over 1.2 eV, it missed the refractive index measured below the gap by 3% on average."}, "notes": ["Spin–orbit coupling, which is left out, splits a partly filled f shell, and may change the gap and this spectrum markedly.", "The onsets share the error of HSE06's gap. We have no test on such magnets, and in our tests on 44 magnetic insulators of 3d metals HSE06 missed the measured gap by 0.7 eV on average.", "The remaining notes are on the crystal's structure and ground state.", "r²SCAN binds trivalent Yb too weakly, by about 0.6 eV for each Yb atom beyond its usual error, and divalent YbCl₂ by 0.4, in our tests against measurement. It also puts Yb's filled 4f levels too high, which narrows the gap of a compound of divalent Yb or closes it.", "Beside the open 4f shell of trivalent Ce, Eu or Yb, the gap in r²SCAN usually opens at the 4f levels, and was 4 to 8 times too narrow in our tests on five oxides.", "r²SCAN can choose the wrong magnetic order, or give one to a crystal that really has none."], "caution": "Some of these results are doubtful; see the notes after them.", "structure": {"cell": {"a": 3.793, "b": 12.473, "c": 9.424}, "sites": [["Yb", "4a", 0, 0, 0], ["Y", "4c", 0, 0.2508, 0.25], ["S", "4c", 0, 0.9057, 0.25], ["S", "8f", 0, 0.3548, 0.571]], "relaxed_in": "r²SCAN", "starting_structure": "a guess, made by putting other elements into another crystal's structure, and relaxing or resizing it with learned potentials"}, "values": {"refractive_index_at_long_wavelengths": 2.94, "electronic_permittivity": 8.62, "refractive_index_at_589_nm": 1.78, "refractive_index_at_589_nm_by_polarisation": {"along a": 1.56, "along b": 2.5, "along c": 1.44}, "birefringence_at_long_wavelengths": 0.209, "birefringence_at_589_nm": 1.031, "abbe_number": null, "onset_of_direct_absorption_at_1_per_μm_eV": 1.7, "onset_above_band_gap_eV": 0.09, "onset_of_direct_absorption_at_10_per_μm_eV": 1.83, "direct_absorption_at_589_nm_per_μm": 59, "efficiency_of_an_ideal_solar_cell_0.5_μm_thick_by_direct_absorption_percent": 26.9}, "ground_state": {"method": "r²SCAN", "program": "dft", "energy_above_hull_meV_per_atom": 43, "magnetic_order": "antiferromagnetic", "kind_of_order_is_decided_in_this_method": false}, "notes_on_the_results": {"notes": ["The shift to HSE06's gap, of 1.51 eV, is probably set by d or f levels. It would then be false for the other transitions, and this spectrum far from the real one.", "Every transition is moved up by 1.51 eV, which makes the least direct gap 1.69 eV, as in HSE06. The band gap in HSE06 is 1.62 eV, and without phonons nothing is absorbed between the two.", "The transition across r²SCAN's least direct gap is forbidden or nearly so: its Kane energy 2|p|²/m is under 0.01 eV. No transition at that point up to 3.0 eV higher has a mean Kane energy of 1 eV.", "Some polarisation reaches 1 per μm at 1.69 eV, and at 1.80 eV all of them do, a spread of 0.11 eV. By axis, it is first reached at 1.80 eV along a, 1.78 eV along b and 1.69 eV along c.", "Up to 9 eV, the mean ε₂, smoothed by 0.1 eV, has peaks of 22 at 2.0 eV and 9.0 at 6.7 eV.", "Light of 589 nm lies above the direct gap, so the index there is the real part of a complex one, which we haven't tested and which can change fast with the wavelength. The mean index doesn't rise from 656 nm to 486, where it is 6.09 and 1.59, so it has no Abbe number.", "Sunlight (AM1.5G) offers 24.9 mA/cm² above the band gap of 1.62 eV, of which a film 500 nm thick on a mirror, with no reflection at its front, absorbs 22.2 by direct transitions. With only the radiative loss of a perfect absorber with that gap, a film's efficiency would be 26.9%. That is as uncertain as the absorption near the edge.", "The shift exceeds the gap that it corrects, so the strength of the absorption near the edge is uncertain. Where that absorption is strong, the index is uncertain too, even at long wavelengths. In a magnet one shift for all transitions is crude, and those within an ion's own shell, which colour many such crystals, are missing. Its magnetic order, with its orbitals, has less symmetry than the given structure, and so adds to any difference between polarisations. Domains, or warmth, would average that part out. r²SCAN misplaces the f levels of Yb, so the transitions from or to them are unreliable.", "The order of its spins splits polarisations that the given structure makes alike, so the spread of the onsets is unsure, and the birefringence may owe something to that order.", "The remaining notes are on the crystal's structure and ground state.", "Learned potentials relaxed some other structures of this formula and put them higher, and DFT didn't calculate them, so one may still be lower.", "The magnetic order is undecided, since the states that were compared may fill their orbitals differently."]}, "run_times": {"this_property": ["HSE06 single point with band energies (20 atoms, 20 k-points, bands at 7 k-points, spin-polarised): 58 min on 16 vCPUs (AMD EPYC).", "r²SCAN single point with independent-particle optics, 2 runs (20 atoms, 240 k-points, spin-polarised): 2.5 min (1 k-point for the optics, 65 empty bands) and 58 min (124 empty bands, k·p interpolation between the k-points) on 16 vCPUs (AMD EPYC).", "Together these used 32 vCPU-hours."]}}